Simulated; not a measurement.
{"formula": "Ag2NiCr2Se6", "space_group": "C2/m", "property": "band gap", "method": {"name": "HSE06, without phonons or spin–orbit coupling", "program": "dft", "known_error": "In our tests HSE06 left no gap in two magnets that are measured to have one of about 1 eV or more."}, "notes": ["The calculation keeps the crystal's symmetry, so it could miss a gap that needs orbitals or charges to order, or atoms to pair.", "The remaining notes are on the crystal's structure and ground state.", "r²SCAN can give a metal moments that are too large, or that the real one lacks, and can choose the wrong order."], "caution": "The crystal's structure or ground state is in some doubt; see the notes after the results.", "values": {"band_gap_eV": 0.0}, "structure": {"cell": {"a": 6.316, "b": 10.819, "c": 6.885, "beta": 106.41}, "sites": [["Ag", "4g", 0, 0.173, 0], ["Ni", "2c", 0, 0, 0.5], ["Cr", "4h", 0, 0.3341, 0.5], ["Se", "4i", 0.248, 0, 0.2923], ["Se", "8j", 0.2237, 0.1617, 0.7071]], "relaxed_in": "r²SCAN", "starting_structure": "a calculated one from the Alexandria database"}, "ground_state": {"method": "r²SCAN", "program": "dft", "energy_above_hull_meV_per_atom": 47, "band_gap_eV": 0.0, "magnetic_order": "antiferromagnetic"}, "notes_on_the_results": {"notes": ["The valence and conduction bands overlap, by at least 0.44 eV.", "The remaining notes are on the crystal's structure and ground state.", "The ground state's bands, in r²SCAN, touch or overlap only slightly, and that functional can close a real gap."]}, "run_times": {"this_property": ["HSE06 single point with band energies, 2 runs (22 atoms, 40 k-points, bands at 7 k-points, spin-polarised): 2.9 to 4.7 min each on 32 vCPUs (AMD EPYC).", "PBEsol+U single point, 6 runs (22 atoms, 8 k-points, spin-polarised): 21 to 33 s each on 4 vCPUs (AMD EPYC), summing to 2.9 min.", "PBEsol+U search for the lowest filling of the orbitals (22 atoms, 8 k-points, spin-polarised, light settings): 71 s on 4 vCPUs (AMD EPYC).", "Together these used 4.4 vCPU-hours."]}}